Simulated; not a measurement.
{"formula": "CdZnSe2", "space_group": "P3m1", "property": "point defect", "of": {"defect": "Zn on Cd's site"}, "method": {"name": "r²SCAN+rVV10 supercell at one k-point, searched from several starting structures in PBEsol, corrected for its size, and set against HSE06's band edges", "program": "VASP 6.6.1, with our DFT code for the band edges and the permittivity, and pydefect 0.10.1 for the correction"}, "notes": ["Charges from +2 to −2 were calculated, in a supercell of 48 atoms whose images lie 10.7 Å apart. There, at one mean-value k-point, away from Γ, VASP relaxed 16 defect structures with PBEsol, and then, with r²SCAN+rVV10, the best at each charge that the defect held. A relaxation stops, often at its first step in the second functional, once it is predicted to gain under 4 meV more in the first or 8 meV in the second, and that gain is counted. One that runs out of steps may have up to 50 meV left. The size correction (after Kumagai and Oba) uses a static permittivity of 9.5 to 9.7 by axis.", "An electron that might trap itself beside it wasn't sought. Only the nearest neighbours are listed, so longer bonds may be left out.", "The remaining notes are on the crystal's structure and ground state.", "The gap in r²SCAN+rVV10 is typically 20 to 30% too narrow, by our tests."], "caution": "Some of these results are doubtful; see the notes after them.", "values": {"host_band_gap_eV": 1.76, "stable_charges": [0], "transition_levels": [], "formation_energy_with_fermi_level_at_valence_band_top_eV": {"0": -0.1}, "formation_energy_with_fermi_level_in_mid_gap_eV": -0.1, "growth_for_these_energies": {"favours_the_defect": "most", "chemical_potentials_from_elements_at_0_K_eV": {"Zn": -0.2, "Cd": 0.0}, "in_equilibrium_with": ["the phases into which the crystal would decompose, in its place", "solid CdSe from the Materials Project", "solid ZnSe from the Materials Project"]}}, "structure": {"cell": {"a": 4.13, "c": 6.857}, "sites": [["Cd", "1a", 0, 0, 0], ["Zn", "1b", "1/3", "2/3", 0.492], ["Se", "1a", 0, 0, 0.3836], ["Se", "1b", "1/3", "2/3", 0.8476]], "relaxed_in": "r²SCAN+rVV10", "starting_structure": "a calculated one from the Open Quantum Materials Database"}, "ground_state": {"method": "r²SCAN+rVV10", "program": "our DFT code", "energy_above_hull_meV_per_atom": 29, "magnetic_order": "none"}, "notes_on_the_results": {"notes": ["Aligned by the mean electrostatic potential, HSE06's valence-band top lies 0.29 eV below r²SCAN+rVV10's, and its conduction-band bottom 0.26 eV above r²SCAN+rVV10's, whose gap is 1.21 eV with the supercell's settings. Unless it is said below, a deep level stays put while those edges move, so its depth changes by that edge's shift.", "The defect is neutral at every Fermi level, with no level in the gap.", "At a charge of 0, it has 4 Se at 2.44 to 2.50 Å, where Cd had 4 Se at 2.60 to 2.63 Å.", "These energies put the crystal 29 meV per atom above its competing phases of other formulas, which is within the functional's error, so it is taken as level with them, which narrows the chemical potentials' range or fixes them.", "With the Fermi level at the valence-band top, the formation energy is 1.17 eV at a charge of +2. By these runs that charge is never stable, and in a larger cell the defect may not keep it.", "When neutral it costs about nothing, so it mixes freely with the host.", "The remaining notes are on the crystal's structure and ground state.", "Another structure of this formula, one built by analogy in space group I-42d, lies 25 meV per atom below the crystal."], "on_the_method": {"known_error": "This sort of defect wasn't checked systematically, but donors' levels deeper than 0.1 eV were 0.4 eV from measured ones on average, and anion vacancies' 0.6 eV; formation energies were 0.5 eV off for Schottky and Frenkel pairs, nearly all in halides, and a like calculation of neutral oxygen vacancies was 0.8 eV off."}}, "run_times": {"this_property": ["Our DFT code, r²SCAN single point, 2 runs (4 atoms): 5 s (144 k-points) and 8 s (450 k-points) on 4 vCPUs (AMD EPYC).", "Our DFT code, r²SCAN single point with band energies, 2 runs (4 atoms, 144 k-points): 7 s (bands at 4 k-points) and 10 s (bands at 82 k-points) on 4 vCPUs (AMD EPYC).", "Our DFT code, HSE06 single point (4 atoms, 196 k-points): 22 s on 16 vCPUs (Intel Xeon).", "Our DFT code, r²SCAN single point with band energies (4 atoms, 240 k-points, bands at 4 k-points): 9 s on 4 vCPUs (Intel Xeon).", "Our DFT code, r²SCAN DFPT Γ-point phonons, permittivity and Born charges with their ground state (4 atoms, 288 k-points, 648-point k-mesh for the density and further k-points of its own for the field's response): 41 s on 16 vCPUs (Intel Xeon).", "pydefect, finite-size charge corrections, 14 runs: 2 to 3 s each on 4 vCPUs, summing to 30 s.", "Its runs, timed or not, include those on the perfect crystal, and any on an element, but not those behind its hull of competing phases."]}}